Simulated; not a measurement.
{"formula": "PuNiIr", "space_group": "Imma", "property": "Mössbauer parameters", "of": {"nucleus": "193Ir"}, "method": {"name": "r²SCAN", "program": "dft", "known_error": "These runs use the DFT code's usual PAW data, as the ground state did."}, "notes": ["The hyperfine field rests on the calculated magnetic order, leaves out its orbital and dipolar parts, which can be as large, and isn't given as a value. It has hardly been tested at this nucleus, and may be several times off.", "Spin–orbit coupling is left out, which can move the gradients at and beside Pu and Ir. In our tests it moved some heavy elements' by next to nothing, and Bi's in Bi₂Se₃ by over half.", "The gradients are those of the magnetic state, whose order, uneven filling of the orbitals or slight distortion can give a site a gradient or an asymmetry that the structure's symmetry forbids.", "The remaining notes are on the crystal's structure and ground state.", "A partly filled 5f shell has several states in r²SCAN, and a calculation can end in one that is up to 0.1 eV per atom above the lowest, with another gap and another ranking of the magnetic orders. In our tests, r²SCAN's volumes for metals with moments on plutonium ran from 6% too small to 10% too large.", "The ground state's moments on plutonium are the spins alone, without the orbital moments that spin–orbit coupling brings. The real moments on plutonium, and their order, may be quite different, and in many such metals they vanish.", "DFT can miss strong correlation in the 5f bands of plutonium, so the real states at the Fermi level may be quite different.", "r²SCAN can give a metal moments that are too large, or that the real one lacks, and can choose the wrong order."], "values": {"sites": {"Ir": {"isomer_shift_mm_per_s": 1.5, "quadrupole_splitting_mm_per_s": -3.96, "Vzz_1e21_V_per_m2": -25.2, "asymmetry": 0.33, "Vzz_axis": "at 38° to its shortest bond (to Ni)", "contact_hyperfine_field_T": null}}}, "structure": {"cell": {"a": 5.099, "b": 5.365, "c": 7.268}, "sites": [["Pu", "4e", 0, 0.25, 0.623], ["Ni", "4c", 0.25, 0.25, 0.25], ["Ir", "4a", 0, 0, 0]], "relaxed_in": "r²SCAN", "starting_structure": "a calculated one from the Alexandria database"}, "ground_state": {"method": "r²SCAN", "program": "dft", "energy_above_hull_meV_per_atom": 0, "magnetic_order": "ferrimagnetic"}, "notes_on_the_results": {"notes": ["The parameters are for atoms at rest. Velocities are for the γ ray of 73 keV. The splitting has the sign of eQVzz, for the ground level's tabulated quadrupole moment Q of +751 mb (Stone, IAEA, INDC(NDS)-0833, 2021).", "At Ir the calculation gives a contact hyperfine field of −43.7 T, counted as positive along the crystal's net spin moment.", "By Löwdin's projections in the DFT code, Ir's d orbitals hold 7.95 electrons, and dxy + dx²−y² − (dxz + dyz)/2 − dz² is +0.15, with z along the axis of Vzz. These counts move charge from anions to cations, so they compare only between sites with like neighbours, and to about 0.03 electron. A positive imbalance makes Vzz more positive, but uneven p orbitals, which aren't counted, often outweigh it.", "The isomer shift is against Ir metal, from the density at the nucleus by a straight line that is fitted to the measured shifts of 7 sites. So few sites make the known error itself unsure, and five of them are complex ions, which we calculated in salts of our own choice."]}, "run_times": {"this_property": ["r²SCAN single point with electric field gradients, 3 runs (6 atoms, 16×16×16 k-mesh, spin-polarised): 61 s to 3.1 min each on 16 vCPUs (Intel Xeon), summing to 6.7 min.", "r²SCAN search for the lowest filling of the orbitals with electric field gradients (6 atoms, 16×16×16 k-mesh, spin-polarised): 5.0 min on 16 vCPUs (Intel Xeon).", "r²SCAN single point with electric field gradients on a coarser k-mesh as a check, 3 runs (6 atoms, 2,000 k-points, spin-polarised): 46 to 52 s each on 16 vCPUs (Intel Xeon), summing to 2.5 min.", "r²SCAN search for the lowest filling of the orbitals with electric field gradients on a coarser k-mesh as a check (6 atoms, 2,000 k-points, spin-polarised): 3.7 min on 16 vCPUs (Intel Xeon).", "r²SCAN single point (6 atoms, 10×10×10 k-mesh, spin-polarised): 27 s on 16 vCPUs (AMD EPYC).", "Together these used 4.9 vCPU-hours."]}}